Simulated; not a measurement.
{"formula": "Li2S", "space_group": "Fm-3m", "property": "relaxed structure and ground state", "method": {"name": "rVV10", "program": "VASP 6.6.1", "in_general": "The crystal is relaxed with density functional theory in VASP, a plane-wave PAW code, using rVV10, a nonlocal van der Waals functional, with spin. DFT starts from a learned potential's guess (PET-MAD or PET-OMat) where that lies near the starting structure, and from the starting structure too where the guess goes far. A few collinear magnetic orders are tried wherever a moment survives, and the relaxation keeps the starting symmetry unless such an order lowers it. All this is at 0 K, for perfectly ordered crystals, without zero-point energy, spin–orbit coupling or a Hubbard U. VASP gives the energies, forces and stresses, and our own optimiser moves the atoms and the cell, with the stress corrected for the finite cutoff."}, "structure": {"cell": {"a": 5.695}, "sites": [["Li", "8c", 0.25, 0.25, 0.25], ["S", "4a", 0, 0, 0]], "relaxed_in": "rVV10", "starting_structure": "a measured one from the Crystallography Open Database", "before_relaxation": {"space_group": "Fm-3m", "cell": {"a": 5.723}, "sites": [["Li", "8c", 0.25, 0.25, 0.25], ["S", "4a", 0, 0, 0]]}}, "values": {"volume_Å3_per_atom": 15.39, "density_g_per_cm3": 1.65, "formation_energy_eV_per_atom": -1.441, "band_gap_eV": 3.32, "least_direct_gap_eV": 4.17, "magnetic_order": "none"}, "measured": ["Measured at an unlisted temperature: a = 5.723 Å (Solid State Ionics, Proc. Symp. A2 Int. Conf. Adv. Mater. 1991, 325, 1992; COD 1539542). The relaxed volume is 1.5% smaller."], "notes_on_the_results": {"notes": ["Relaxed Li₂S: space group Fm-3m, 3 atoms in the primitive cell, 15.39 Å³ per atom, 1.65 g/cm³", "Neighbours: Li has 4 S at 2.47 Å [LiS₄ tetrahedron]. S has 8 Li at 2.47 Å [SLi₈ cube]. The shortest Li–Li distance is 2.85 Å.", "Formation energy: −1.441 eV per atom, from bcc Li (space group Im-3m) and orthorhombic S₈ (space group Fddd).", "Magnetism: no moments survive from a start with parallel spins.", "Band gap (rVV10): 3.32 eV, indirect, from Γ to X. The least direct gap is 4.17 eV, at Γ."]}, "run_times": {"this_calculation": ["VASP, rVV10 single point, 2 runs (3 atoms): 9 s (5×5×5 k-mesh, spin-polarised, light settings) and 10 s (432 k-points) on 16 vCPUs.", "The learned potential PET-OMat, finite-difference Hessian to precondition DFT's relaxation (3 atoms): 8 s on 4 vCPUs (Intel Xeon).", "VASP, rVV10 relaxation (3 atoms, 5×5×5 k-mesh, 3 steps): 15 s on 16 vCPUs (AMD EPYC).", "VASP, rVV10 single point with band energies (3 atoms, 6×6×6 k-mesh, bands at 56 k-points): 10 s on 16 vCPUs (AMD EPYC).", "Together these used 12 vCPU-minutes."]}}